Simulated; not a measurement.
{"material": "amorphous Si₆₂B₃₀C₈ at 2.505 g/cm³", "nominal_atomic_percent": {"B": 30.0, "C": 8.0, "Si": 62.0}, "how_its_cells_were_made": "Learned potentials (NEPs) cooled 6 melts of about 100 atoms (starting temperature 2600 to 3600 K) at 5.8 to 30 K/ps, at the stated density. Of several coolings of each, the amorphous one of lowest energy was annealed by the learned potential PET-MAD. The amorphous ones were 4 from NEP89 and 2 from the NEP fitted to PBEsol. VASP, in r²SCAN+rVV10 without spin, then relaxed each glass's atoms at 0 K. Springs hindered gas molecules from forming while it was hot. The density is an input. So fast a quench leaves far more dangling bonds than a real film has, and the composition may really crystallise or unmix.", "cell": "Number 1 of 6. One cell's values scatter about the glass's.", "atoms_in_the_cell": {"B": 30, "C": 8, "Si": 62}, "structure": {"method": "A learned potential's quench, last relaxed in r²SCAN+rVV10 by our DFT code.", "cubic_cell_side_angstrom": 11.274, "positions_angstrom": {"B": [[7.17, 10.86, 4.78], [0.41, 5.28, 3.99], [10.12, 8.21, 6.94], [10.91, 4.17, 5.07], [6.88, 9.9, 3.45], [0.35, 8.16, 3.97], [9.83, 5.14, 6.33], [3.46, 6.36, 2.61], [0.37, 7.89, 2.17], [9.8, 3.33, 5.86], [11.26, 9.5, 6.74], [10.97, 6.6, 6.73], [7.86, 1.08, 4.94], [0.61, 5.41, 5.9], [5.97, 8.75, 2.67], [8.48, 9.62, 4.23], [10.24, 1.52, 3.05], [8.53, 2.18, 6.04], [0.39, 2.67, 5.75], [8.2, 8.54, 1.0], [5.81, 1.13, 7.27], [4.89, 5.53, 8.49], [10.84, 6.75, 3.33], [8.47, 8.14, 7.32], [8.97, 8.48, 5.59], [10.8, 8.31, 5.48], [1.34, 5.09, 0.73], [7.76, 8.57, 2.69], [0.81, 6.86, 5.01], [10.68, 7.99, 9.96]], "C": [[3.8, 11.24, 5.12], [2.36, 4.01, 1.43], [3.81, 10.42, 1.07], [5.25, 1.48, 2.54], [6.47, 0.25, 10.97], [0.59, 1.79, 0.18], [3.48, 1.52, 11.25], [2.18, 1.15, 2.81]], "Si": [[5.47, 10.89, 6.01], [2.17, 2.18, 1.15], [7.89, 0.89, 0.81], [10.89, 4.87, 1.82], [4.8, 7.46, 3.55], [4.89, 0.66, 0.83], [0.7, 1.56, 3.99], [5.96, 6.41, 5.3], [5.99, 3.67, 10.69], [2.94, 11.02, 10.76], [0.19, 9.9, 1.83], [7.57, 6.86, 11.12], [2.29, 4.77, 3.22], [2.47, 10.59, 2.33], [6.82, 9.56, 10.91], [8.95, 7.17, 9.14], [7.18, 9.29, 8.55], [6.93, 0.79, 3.04], [0.54, 10.06, 4.86], [4.6, 6.9, 7.05], [10.54, 11.06, 7.72], [6.63, 4.41, 8.34], [0.56, 2.67, 9.69], [6.84, 0.37, 8.93], [3.78, 1.39, 3.82], [8.6, 3.05, 0.15], [8.2, 6.51, 5.92], [10.5, 10.01, 9.76], [2.0, 3.98, 6.49], [4.15, 1.17, 8.18], [8.94, 2.6, 4.04], [5.1, 9.1, 7.59], [10.06, 10.84, 3.45], [10.56, 2.48, 1.37], [1.9, 9.33, 7.34], [5.77, 4.17, 4.9], [10.23, 7.95, 0.64], [2.0, 6.95, 1.32], [8.79, 1.28, 7.88], [9.03, 4.93, 8.22], [8.57, 5.17, 1.27], [6.67, 2.78, 6.6], [7.42, 4.15, 3.12], [5.7, 3.23, 1.87], [9.57, 2.96, 9.33], [3.37, 9.29, 9.19], [9.21, 10.26, 0.41], [1.27, 4.9, 9.97], [4.02, 2.64, 9.89], [2.68, 0.2, 6.69], [3.17, 4.43, 8.64], [0.83, 1.58, 7.43], [3.55, 7.64, 10.94], [4.06, 4.84, 1.45], [5.25, 6.02, 10.48], [8.88, 7.31, 3.81], [0.67, 11.2, 11.13], [2.68, 7.68, 5.75], [2.98, 9.67, 4.41], [3.53, 3.53, 4.76], [0.17, 6.61, 8.77], [4.95, 8.95, 0.97]]}}, "density": {"method": "It's an input.", "g_per_cm3": 2.51}, "pressure": {"method": "The static pressure at that density, in r²SCAN+rVV10 by our DFT code.", "known_error": "It was within 1.5 GPa of VASP's in 19 films. It depends on the quench, and isn't a prediction of a deposited film's stress.", "gpa": -2.1}, "thermal_conductivity": {"method": "Calculated by the harmonic theory of Allen and Feldman, in r²SCAN+rVV10 without spin, by our plane-wave PAW DFT code. That relaxed the cell's atoms again at its volume, to 0.003 eV/Å, and found its force constants by perturbation theory, at 500 eV and the k-point (¼, ¼, ¼). They were interpolated to 4×4×4 wavevectors. The long-ranged forces of the Born charges are left out in this cell, where the filled and empty levels at that k-point, which may be a defect's, lie within 0.5 eV, and the levels there are smeared by 0.05 eV. A mode's diffusivity sums its couplings to the others by the heat flux, and we gave that sum's delta function a Gaussian's standard deviation of 1.3 meV, which is four spacings of the lower half of the modes. The modes have Bose–Einstein statistics, and the structure is frozen at every temperature. Anharmonicity, the long free paths of sound waves, any electrons' heat and a film's interfaces are left out.", "known_error": "It failed its check, and can read far too low. For 17 films of silicon nitride, silicon and carbon at room temperature, it gave a median 0.7 of the measured value, and 0.4 to 1.0 for eight in ten. It told them apart no better than one constant does. Hydrogenated silicon came out at a third of the measured value, and a bulk diamond-like carbon at under a tenth. Three carbon films read 0.8 to 1.5 at room temperature, and 0.4 to 0.9 at 100 K.", "cautions": ["Some of these results are doubtful; see the notes after them."], "at_300_k_w_per_m_k": 0.806, "along_x_y_and_z_at_300_k_w_per_m_k": [0.814, 0.78, 0.825], "by_temperature_w_per_m_k": {"100 K": 0.434, "150 K": 0.603, "200 K": 0.704, "250 K": 0.766, "300 K": 0.806, "400 K": 0.851, "500 K": 0.874, "600 K": 0.888}, "notes_on_the_results": {"cautions": ["In this cell, halving or doubling the Gaussian changes the value at 100 K by 17%."]}}, "run_times": ["r²SCAN+rVV10 relaxation, perturbation theory and Allen–Feldman sums in our DFT code (100 atoms): 556 s on 16 vCPUs (AMD EPYC)."]}